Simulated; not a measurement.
{"formula": "Sc2CoPtC", "space_group": "P4/mmm", "property": "plasma frequency and Fermi velocity", "method": {"name": "r²SCAN", "program": "The DFT code and BoltzTraP2 26.3.1", "known_error": "In our tests on 28 metals, its plasma frequencies missed the measured ones by 13% in the median and were mostly too high, most of all in the magnets Fe and FeSn, at 1.7 and 2.6 times the measured."}, "notes": ["BoltzTraP2 interpolated the bands from 630 irreducible k-points. The sums over the Fermi surface are at 300 K, without spin–orbit coupling. The plasma frequency is Drude's, unscreened. All electrons are taken to have one mean free path λ, which isn't calculated. Correlations that make electrons heavier are left out.", "These are the figures of the magnetic order that is given, and can change much with that order.", "The remaining notes are on the crystal's structure and ground state.", "r²SCAN puts the magnetic metals Cr, Fe and Co too low in energy beside many of their compounds, so one that has been made can seem unstable, most of all where that element is among its competing phases.", "r²SCAN can give a metal moments that are too large, or that the real one lacks, and can choose the wrong order."], "caution": "The crystal's structure or ground state is in some doubt; see the notes after the results.", "values": {"plasma_frequency_eV": 4.29, "rms_fermi_velocity_1e5_m_per_s": 4.94, "resistivity_times_mean_free_path_1e-16_ohm_m2": 14.0, "lowest_plasma_frequency_eV": 3.31, "highest_plasma_frequency_eV": 5.78, "resistivity_times_mean_free_path_along_best_axis_1e-16_ohm_m2": 8.14, "resistivity_times_mean_free_path_along_worst_axis_1e-16_ohm_m2": 21.9, "spin_polarisation_of_current_percent": -30}, "structure": {"cell": {"a": 4.526, "c": 3.621}, "sites": [["Sc", "2e", 0, 0.5, 0.5], ["Co", "1a", 0, 0, 0], ["Pt", "1c", 0.5, 0.5, 0], ["C", "1b", 0, 0, 0.5]], "relaxed_in": "r²SCAN", "starting_structure": "a calculated one from the Alexandria database"}, "ground_state": {"method": "r²SCAN", "program": "dft", "energy_above_hull_meV_per_atom": 51, "magnetic_order": "ferromagnetic", "kind_of_order_is_decided_in_this_method": false}, "notes_on_the_results": {"notes": ["The plasma frequency is 3.31 eV in the ab plane and 5.78 along c, with a root mean square of 4.29.", "The resistivity times λ is 21.9 × 10⁻¹⁶ Ω m² in the ab plane and 8.14 along c, with a harmonic mean of 14.0.", "The mean plasma frequency is 2.53 eV for the majority spin and 3.47 eV for the minority spin, which add in squares. In these sums the two spins have 0.20 and 0.23 states per eV and atom, with root-mean-square velocities of 4.23 and 5.49 × 10⁵ m/s. With one relaxation time, the current's spin polarisation is 30%, in favour of the minority spin.", "The remaining notes are on the crystal's structure and ground state.", "The magnetic order is undecided, since the lowest states are too close to rank with confidence."]}, "run_times": {"this_property": ["r²SCAN single point with band energies (5 atoms, 1,152 k-points, bands at 105 k-points, spin-polarised): 15 s on 4 vCPUs (AMD EPYC).", "r²SCAN single point with band energies, 4 runs (5 atoms, 1,152 k-points, spin-polarised): from 11 s (bands at 320 k-points) to 13 s (bands at 630 k-points) on 16 vCPUs (AMD EPYC), summing to 48 s.", "BoltzTraP2, band interpolation and Boltzmann transport, 3 runs (5 atoms): from 8 s (9 bands, 105 irreducible k-points) to 11 s (10 bands, 630 irreducible k-points) on 4 vCPUs (AMD EPYC), summing to 27 s.", "Together these used 16 vCPU-minutes."]}}